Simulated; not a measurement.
{"formula": "SrCaRh2Si2", "space_group": "P4mm", "property": "optical response and colour of a metal", "method": {"name": "r²SCAN", "program": "dft", "known_error": "In our tests on 21 metals, its reflectance near 633 nm missed the measured one by 4 percentage points in the median, but by 19 to 28 in copper, TiN and AuAl₂, and in an earlier test by 38 in VN."}, "notes": ["The spectrum is that of independent particles, without local fields or spin–orbit coupling. The free electrons' damping isn't calculated, but taken as 0.1 eV. The transitions between bands are smeared by 0.1 eV, and their lifetimes, which would smooth peaks and dips, are left out.", "A reflectance is a flat surface's at normal incidence, and the colour is that of its mirror reflection in daylight. They and ε are means over polarisations. The film is free-standing and has that mean ε, and the sunlight is AM1.5G. The sphere is far smaller than the wavelength, and a value for a range is a mean over photon energy. The dip is the lowest clear local minimum from 390 to 750 nm, and its place is only rough.", "The lowest plasmon is taken as the first energy at which ε₁ rises through zero with an ε₂ under 2, or under 5 if that zero is sharp. The strongest peak of energy loss can lie far higher. Over 8 eV ε₁ often grazes zero, so the plasmon can be many eV wide, and another zero could have counted. Its energy hasn't been tested against measurement."], "structure": {"cell": {"a": 4.074, "c": 8.057}, "sites": [["Sr", "1a", 0, 0, 0], ["Ca", "1b", 0.5, 0.5, 0.3701], ["Rh", "2c", 0.5, 0, 0.6657], ["Si", "1a", 0, 0, 0.5096], ["Si", "1b", 0.5, 0.5, 0.8187]], "relaxed_in": "r²SCAN", "starting_structure": "a calculated one from the Open Quantum Materials Database"}, "values": {"unscreened_plasma_energy_of_free_electrons_eV": 3.69, "least_unscreened_plasma_energy_over_polarisations_eV": 3.39, "polarisation_of_plasmon_and_onset": "along c", "lowest_plasmon_eV": 8.47, "interband_onset_eV": null, "reflectance_percent": {"450 nm": 33, "550 nm": 47, "633 nm": 52, "650 nm": 52}, "permittivity_at_633_nm": {"ε1": -1.7, "ε2": 13}, "dip_in_reflectance": {"wavelength_nm": 430, "reflectance_percent": 31}, "interband_ε2": {"0.5 eV": 23, "0.75 eV": 23, "1 eV": 21, "1.25 eV": 16, "1.5 eV": 15, "2 eV": 12, "3 eV": 8.1, "5 eV": 4.6}, "plasmonic_quality_−ε1/ε2_at_633_nm": 0.13, "colour_CIELAB": {"L*": 74, "a*": 1, "b*": 15, "C*": 15}, "sunlight_absorbed_by_an_opaque_piece_percent": 50, "daylight_through_a_10_nm_film_percent": 40, "width_of_hyperbolic_range_eV": 0.0, "absorption_of_a_small_sphere_in_water_um2_per_um3": {"400 to 700 nm": 24, "700 to 1350 nm": 8.4}, "mean_interband_ε2_from_800_to_2500_nm": 19}, "ground_state": {"method": "r²SCAN", "program": "dft", "energy_above_hull_meV_per_atom": 19, "magnetic_order": "none"}, "notes_on_the_results": {"notes": ["The free electrons' plasma energy is 3.69 eV (3.4 across c and 4.2 along c). The plasmon is given for light polarised along c, where the crystal conducts best. That polarisation's ε₁ first rises through zero at 2.47 eV, but with an ε₂ of 3.6 that is too damped to count as a plasmon. With such a loss a zero counts only if its width is under a fifth of its energy, and this one's width is 0.99 eV. The lowest zero that is sharp, or has little loss, is the plasmon at 8.47 eV.", "For light polarised along c, the ε₂ of the transitions between bands is already over 1 at 0.3 eV, the lowest energy that is looked at, so no onset is given. A clear window, in which it stays under 1 just above the plasmon, is looked for only where the plasmon lies under 5 eV.", "At 633 nm, by axis, ε is 0.15 + 16i across c and −5.4 + 8.0i along c. Depending on the polarisation, it reflects 50% across c and 57% along c, a contrast of 7 points.", "Between 0.5 and 5 eV, a small sphere of it in water absorbs with its most prominent peak at 4.68 eV, where its cross-section for each volume is 85 μm² per μm³ and ε is −1.8 + 3.9i for the polarisation that absorbs most. The sphere's plasmon needs ε₁ near −3.5 and a small ε₂.", "From 3.12 eV to 5.67 eV, ε₁ is negative for one polarisation and positive for another, and that is the widest of several such stretches. But to count as hyperbolic it has to be larger in size than ε₂ in both, and no such range is 0.05 eV wide. Within that stretch it comes nearest at 4.68 eV, where ε is −1.8 + 3.9i across c and 2.9 + 6.2i along c."]}, "run_times": {"this_property": ["r²SCAN single point with independent-particle optics (6 atoms, 432 k-points, 91 bands, k·p interpolation between the k-points): 71 s on 4 vCPUs (AMD EPYC)."]}}